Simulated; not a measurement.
{"material": "amorphous SiO₂/largely crystalline HfO₂ with an oxide layer of 75% Ca and 25% La", "family": "dipole layers between amorphous silica and largely crystalline hafnia", "design": {"dopant": "La", "codopant": "Ca", "share": 75}, "added_cations_1e14_per_cm2": {"Ca": 5.44, "La": 1.81}, "method": "Learned potentials made this structure. NEP89 quenched the two films, and PET-MAD relaxed them, and then, with every mass set to 25 u, melted the middle of the stack at 5000 K, held it at 3200 K for 4.5 ps, cooled it to 1400 K in 9 ps and then to 100 K, and relaxed it. r²SCAN at 500 eV (PAW, Γ point, dipole correction) then relaxed it for up to 12 steps, towards 0.12 eV/Å. Atoms tagged 0 stayed where the potentials put them, and those tagged 2 moved as one body. The undoped stacks' and crystalline oxides' values were calculated beforehand in the DFT code, with the same PAW files. A threshold shift is the vacuum step of a blank, which is the same stack with a layer of HfO₂, less this stack's.", "check_against_measurements": "This method missed its check: for six elements, differences between mean shifts were 0.32 V off, where 0.25 was allowed and predicting no change gives 0.44. That supports a large change's direction, and not its size. The other quantities are unchecked. No measured shift was compared for Ca.", "limits": "There is no silicon channel, gate metal or fixed charge, and the layer was put at the interface by hand. The potentials have no explicit long-range electrostatics. PET-MAD's energies favour large dipoles more than r²SCAN's do, so it probably exaggerates differences between layers. The slab's free faces can set its gap. The melt's height is fixed by an assumed volume for each oxide, which the added thickness mostly repeats.", "note": "This is one small glass. Its step scatters from glass to glass by 0.6 to 1.2 V, depending on the layer, so only the mean of many is a prediction. A state's shares are as the DFT code divides it among the atoms, and another division would give other shares.", "zero_of_the_shifts": "The blank only adds HfO₂ to HfO₂, which should shift nothing, yet its vacuum step lies 0.26 ± 0.05 V from that of the stack with no layer, for an unknown cause. So the zero of these shifts is unsure by about that much, and those from the blank were mostly more negative than the measured ones.", "threshold_shift_of_all_cells_V": {"mean": -0.811, "standard_error": 0.077, "cells": 128, "mean_from_the_stack_with_no_layer": -0.547}, "r2SCAN": {"vacuum_step_hafnia_less_silica_eV": 0.115, "slab_gap_eV": 3.735, "highest_filled_state_shares": {"Si": 0.0, "O": 0.94, "Hf": 0.04, "Ca": 0.02, "La": 0.0}, "lowest_empty_state_shares": {"Si": 0.29, "O": 0.68, "Hf": 0.0, "Ca": 0.03, "La": 0.0}, "threshold_shift_V": -1.356, "largest_force_left_eV_per_angstrom": 0.097, "dopants": {"Ca": {"effective_coordination_number": 4.41, "oxygen_bond_angstrom": 2.289, "share_of_its_oxygens_on_Si": 0.73, "share_of_its_oxygens_on_Hf": 0.55}, "La": {"effective_coordination_number": 6.25, "oxygen_bond_angstrom": 2.462, "share_of_its_oxygens_on_Si": 0.25, "share_of_its_oxygens_on_Hf": 0.92}}, "Si_O_Si_bridges": 39, "oxygens_on_one_Si": 18, "O_O_bonds": 0}, "structure_from_the_learned_potentials": {"cell_angstrom": [10.5, 10.5, 29.0], "elements": "Si Si O O O O Si Si O Si Si Si O O Si O O O O O Si Si Si O Si Si O O Si Si O Si O O O O O Si Si O O O O O O O O O O O Si O Si O O O Si O O O Si O O O O O O O O Si Si O O O O O Hf Hf Hf O O O Hf O O O O O Hf O Hf O Hf O O O O Hf O O Hf O Hf Hf Hf O O Hf Hf O Hf O O O O O Hf O O O O O Hf Hf Hf O Hf O Hf O O O O O O Hf O O O O O Hf O Hf O Ca O O O La Ca O Ca La O Ca O O Ca Ca O", "tags": "11101110100010000010101010011111000100001110011001001010010111100110010111211111121212222121212112221222111211222212111221212112221111222222112111111111111111111", "positions_angstrom": [[3.364, 9.976, 10.434], [8.529, 0.649, 9.25], [2.317, 5.875, 9.705], [2.651, 1.291, 7.303], [4.124, 0.5, 11.373], [0.016, 8.385, 11.576], [3.274, 1.292, 15.557], [8.625, 1.405, 6.193], [0.912, 5.956, 15.637], [2.862, 2.906, 7.233], [1.826, 6.92, 8.586], [10.411, 3.842, 6.144], [5.91, 7.906, 17.927], [6.499, 3.457, 7.467], [7.624, 4.631, 7.511], [4.256, 3.054, 6.312], [7.015, 5.874, 6.687], [8.949, 10.359, 5.771], [4.948, 8.763, 15.284], [7.37, 8.236, 5.645], [8.668, 2.718, 11.701], [3.783, 0.12, 7.34], [2.776, 4.346, 10.07], [3.461, 9.398, 6.309], [9.958, 6.967, 12.239], [7.291, 8.768, 8.851], [8.755, 1.414, 7.836], [9.612, 7.368, 13.764], [7.858, 0.885, 13.992], [7.661, 5.438, 10.648], [0.578, 5.768, 12.266], [5.017, 5.055, 12.279], [2.096, 7.242, 5.44], [6.136, 8.044, 7.961], [7.091, 1.838, 5.707], [1.524, 3.68, 10.815], [9.135, 4.276, 7.056], [0.604, 6.722, 5.927], [6.324, 7.329, 6.498], [3.176, 3.6, 8.692], [10.095, 3.142, 12.349], [9.737, 10.121, 9.705], [8.634, 1.788, 10.382], [7.843, 4.937, 9.074], [9.776, 2.42, 5.561], [7.13, 7.883, 10.141], [1.181, 8.246, 9.213], [1.421, 3.504, 6.726], [3.222, 7.095, 7.763], [7.839, 4.027, 11.401], [3.409, 7.758, 6.285], [8.639, 8.682, 7.892], [7.784, 5.901, 17.984], [4.869, 7.239, 5.776], [1.712, 10.237, 10.689], [10.0, 7.893, 5.662], [8.78, 8.806, 6.244], [1.983, 4.114, 13.424], [7.026, 10.352, 9.099], [4.256, 6.26, 13.06], [0.895, 4.129, 12.259], [7.762, 9.444, 16.322], [5.502, 3.956, 13.31], [5.224, 0.85, 7.116], [3.758, 9.966, 8.801], [9.377, 0.41, 14.119], [4.056, 4.428, 11.052], [0.204, 5.249, 5.307], [0.657, 6.54, 7.544], [0.491, 9.258, 10.263], [5.748, 2.313, 6.595], [7.723, 1.951, 12.761], [3.474, 5.797, 15.977], [6.338, 2.486, 20.087], [7.904, 2.44, 23.688], [6.35, 9.436, 20.065], [9.96, 7.314, 15.786], [5.254, 4.109, 19.41], [4.785, 7.861, 19.564], [6.354, 5.116, 17.642], [1.329, 0.881, 17.97], [2.654, 5.944, 23.682], [10.27, 7.696, 19.538], [10.345, 2.442, 23.631], [8.253, 6.43, 16.487], [7.906, 5.938, 23.683], [2.647, 9.443, 23.685], [10.299, 7.695, 21.674], [9.05, 7.692, 23.261], [6.603, 10.389, 13.768], [6.463, 9.439, 22.16], [8.303, 7.263, 18.895], [9.051, 0.689, 23.263], [3.363, 4.61, 18.726], [7.576, 4.186, 21.871], [7.456, 1.624, 15.427], [0.559, 7.299, 17.729], [3.797, 0.691, 23.261], [5.05, 0.69, 21.676], [7.579, 0.687, 21.875], [2.665, 2.686, 18.253], [5.05, 7.689, 21.674], [3.798, 7.692, 23.258], [3.8, 4.192, 23.262], [0.104, 0.722, 19.575], [9.358, 9.743, 18.711], [0.678, 5.922, 19.977], [1.214, 5.944, 22.155], [7.428, 9.186, 18.317], [5.874, 5.989, 20.044], [6.464, 5.938, 22.16], [7.578, 7.691, 21.873], [5.05, 4.19, 21.678], [10.301, 0.691, 21.675], [0.996, 9.295, 19.994], [10.346, 5.944, 23.628], [2.444, 5.971, 14.244], [4.714, 1.488, 14.772], [4.905, 2.694, 17.891], [2.328, 7.695, 21.866], [2.329, 0.694, 21.869], [9.415, 2.098, 18.79], [6.463, 2.437, 22.161], [5.888, 10.391, 15.816], [1.211, 9.444, 22.156], [8.686, 4.797, 18.697], [5.126, 0.89, 19.431], [10.342, 9.444, 23.63], [1.214, 2.443, 22.157], [2.652, 2.443, 23.686], [1.111, 2.473, 20.08], [6.361, 0.359, 17.846], [1.022, 4.061, 17.918], [3.639, 2.117, 19.878], [5.088, 9.439, 23.628], [9.051, 4.188, 23.258], [5.094, 2.439, 23.634], [5.096, 5.943, 23.634], [7.899, 9.44, 23.693], [2.328, 4.193, 21.871], [3.199, 7.259, 18.441], [10.248, 3.935, 19.461], [10.3, 4.189, 21.672], [2.109, 5.791, 17.549], [2.189, 7.862, 13.867], [5.669, 3.302, 15.907], [0.171, 9.159, 15.924], [2.813, 2.692, 16.2], [8.823, 6.36, 11.277], [2.372, 9.311, 17.439], [4.189, 8.687, 13.164], [2.176, 0.418, 14.812], [5.55, 6.82, 16.077], [9.543, 0.672, 16.488], [3.902, 9.684, 19.286], [4.962, 7.168, 9.794], [3.708, 8.475, 10.924], [3.935, 0.369, 16.788], [5.318, 1.789, 12.61], [0.759, 9.64, 13.711], [6.14, 5.776, 11.238]]}, "structure_after_r2SCAN": {"cell_angstrom": [10.5, 10.5, 29.0], "elements": "Si Si O O O O Si Si O Si Si Si O O Si O O O O O Si Si Si O Si Si O O Si Si O Si O O O O O Si Si O O O O O O O O O O O Si O Si O O O Si O O O Si O O O O O O O O Si Si O O O O O Hf Hf Hf O O O Hf O O O O O Hf O Hf O Hf O O O O Hf O O Hf O Hf Hf Hf O O Hf Hf O Hf O O O O O Hf O O O O O Hf Hf Hf O Hf O Hf O O O O O O Hf O O O O O Hf O Hf O Ca O O O La Ca O Ca La O Ca O O Ca Ca O", "tags": "11101110100010000010101010011111000100001110011001001010010111100110010111211111121212222121212112221222111211222212111221212112221111222222112111111111111111111", "positions_angstrom": [[3.346, 10.241, 10.411], [8.517, 0.633, 9.246], [2.297, 5.883, 9.722], [2.651, 1.291, 7.303], [3.976, 1.08, 10.926], [0.065, 8.261, 11.49], [3.222, 0.776, 15.219], [8.625, 1.405, 6.193], [0.712, 5.482, 15.51], [2.862, 2.906, 7.233], [1.826, 6.92, 8.586], [10.411, 3.842, 6.144], [5.734, 7.35, 17.711], [6.499, 3.457, 7.467], [7.624, 4.631, 7.511], [4.256, 3.054, 6.312], [7.015, 5.874, 6.687], [8.949, 10.359, 5.771], [5.085, 8.347, 15.073], [7.37, 8.236, 5.645], [8.585, 2.652, 11.706], [3.783, 0.12, 7.34], [2.735, 4.322, 10.053], [3.461, 9.398, 6.309], [9.946, 6.845, 12.134], [7.291, 8.768, 8.851], [8.755, 1.414, 7.836], [9.535, 7.227, 13.637], [7.824, 0.687, 13.892], [7.602, 5.373, 10.646], [0.52, 5.605, 12.2], [4.957, 4.968, 12.259], [2.096, 7.242, 5.44], [6.136, 8.044, 7.961], [7.091, 1.838, 5.707], [1.425, 3.63, 10.664], [9.135, 4.276, 7.056], [0.604, 6.722, 5.927], [6.324, 7.329, 6.498], [3.176, 3.6, 8.692], [10.04, 3.012, 12.296], [9.725, 10.106, 9.711], [8.55, 1.771, 10.365], [7.843, 4.937, 9.074], [9.776, 2.42, 5.561], [7.124, 7.936, 10.167], [1.234, 8.286, 9.167], [1.421, 3.504, 6.726], [3.222, 7.095, 7.763], [7.78, 3.983, 11.429], [3.409, 7.758, 6.285], [8.639, 8.682, 7.892], [7.718, 5.381, 17.692], [4.869, 7.239, 5.776], [1.676, 10.274, 10.667], [10.0, 7.893, 5.662], [8.78, 8.806, 6.244], [1.946, 3.85, 13.274], [7.026, 10.352, 9.099], [4.145, 6.115, 13.071], [0.838, 3.971, 12.144], [7.709, 9.066, 16.183], [5.476, 3.858, 13.269], [5.224, 0.85, 7.116], [3.758, 9.966, 8.801], [9.345, 0.22, 13.99], [3.983, 4.378, 11.055], [0.204, 5.249, 5.307], [0.657, 6.54, 7.544], [0.505, 9.253, 10.237], [5.748, 2.313, 6.595], [7.665, 1.879, 12.778], [3.304, 5.414, 15.948], [6.145, 1.902, 19.885], [7.729, 1.837, 23.512], [6.212, 8.831, 19.89], [9.903, 6.976, 15.638], [5.028, 3.498, 19.212], [4.668, 7.22, 19.386], [6.287, 4.644, 17.349], [1.181, 0.312, 17.841], [2.479, 5.342, 23.506], [10.074, 7.153, 19.38], [10.171, 1.84, 23.455], [8.182, 6.052, 16.249], [7.731, 5.336, 23.508], [2.473, 8.841, 23.51], [10.125, 7.092, 21.499], [8.876, 7.089, 23.085], [6.587, 10.205, 13.602], [6.289, 8.837, 21.985], [8.137, 6.682, 18.711], [8.877, 0.086, 23.087], [3.135, 4.035, 18.595], [7.402, 3.584, 21.696], [7.431, 1.307, 15.383], [0.412, 6.859, 17.578], [3.623, 0.088, 23.085], [4.875, 0.087, 21.501], [7.404, 0.084, 21.699], [2.514, 2.116, 17.939], [4.876, 7.086, 21.498], [3.623, 7.09, 23.082], [3.625, 3.589, 23.087], [-0.044, 0.139, 19.443], [9.162, 9.159, 18.643], [0.513, 5.343, 19.739], [1.04, 5.342, 21.979], [7.257, 8.616, 18.116], [5.672, 5.367, 19.844], [6.289, 5.336, 21.984], [7.403, 7.088, 21.697], [4.875, 3.587, 21.502], [10.126, 0.088, 21.5], [0.844, 8.721, 19.827], [10.172, 5.341, 23.452], [2.306, 5.624, 14.235], [4.723, 1.237, 14.71], [4.672, 2.3, 17.549], [2.153, 7.092, 21.691], [2.154, 0.091, 21.694], [9.256, 1.515, 18.624], [6.288, 1.834, 21.985], [5.841, 10.022, 15.644], [1.037, 8.841, 21.98], [8.648, 4.241, 18.305], [4.968, 0.239, 19.334], [10.167, 8.841, 23.455], [1.04, 1.84, 21.982], [2.478, 1.841, 23.511], [0.932, 1.896, 19.918], [6.154, -0.196, 17.707], [0.859, 3.459, 17.71], [3.495, 1.519, 19.582], [4.914, 8.837, 23.453], [8.876, 3.585, 23.083], [4.92, 1.837, 23.459], [4.922, 5.341, 23.458], [7.724, 8.837, 23.518], [2.154, 3.59, 21.696], [2.995, 6.681, 18.435], [10.102, 3.361, 19.268], [10.126, 3.586, 21.497], [1.899, 5.264, 17.503], [1.921, 7.504, 13.98], [5.798, 2.951, 15.789], [0.123, 8.842, 15.831], [2.381, 1.96, 15.894], [8.799, 6.31, 11.158], [2.234, 8.753, 17.403], [3.798, 8.511, 13.311], [2.544, -0.101, 14.057], [5.474, 6.336, 15.767], [9.417, 0.294, 16.441], [3.766, 9.085, 19.142], [4.954, 7.404, 9.972], [3.847, 8.864, 11.106], [3.748, -0.214, 16.446], [5.235, 1.668, 12.539], [0.615, 9.372, 13.634], [6.079, 5.735, 11.218]]}, "run_times": ["melt and quench of 2 cells with the learned potential PET-MAD, 64 runs (161 atoms): 1,942 to 5,912 s each on 4 vCPUs (AMD EPYC, Intel Xeon).", "r²SCAN relaxation, 128 runs (161 atoms): 113 to 760 s each on 16 vCPUs (AMD EPYC, Intel Xeon).", "HSE06 single point, 4 runs (161 atoms): 579 to 783 s each on 16 vCPUs (AMD EPYC, Intel Xeon)."]}